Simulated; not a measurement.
{"property": "how strain changes a hop's barrier", "host": "bixbyite Sc2O3", "formula": "Sc2O3", "defect": "an interstitial In", "symbol": "In_i", "method": "Plane-wave PAW DFT, in a supercell of 160 sites with one k-point away from Γ, Gaussian smearing of 0.01 eV and no symmetry, at 0 K and without vibrations, dispersion or spin–orbit coupling. The starts are the lowest form and the highest saddle of the lowest path for long-range travel that a search with elastic bands had found in r²SCAN, without strain and with an older build. r²SCAN relaxed the atoms to 0.005 eV/Å without strain, and to 0.01 at each strain of the series. The saddle, to twice those forces, came from a minimum-mode search that tested its curvature and order once but not its ends, and was mostly followed by relaxations across that mode and our own Newton steps along it. HSE06 and PBEsol each moved the atoms again, without strain. Each method has its own lattice and elastic constants, and its cutoff's middle is 570 eV in r²SCAN, 510 eV in HSE06 and 510 eV in PBEsol. Each relaxed cell was searched for lower electronic states. A strained one starts from the unstrained structure and magnetic order, so another form may come lower under strain. Dipoles come from the stress less the perfect supercell's, averaged over the defect's own symmetry. Charged formation energies have Kumagai and Oba's correction, with r²SCAN's static permittivity and its slope in the strain. Their dipoles take the band edge's own slope, in place of the program's estimated offset. A barrier is a plain difference of energies.", "known_error": "This kind missed its check against measurements. The main methods missed five measured migration volumes, all small, by 93% of their mean size on average. Only one was in a host with a gap, germanium, where r²SCAN has the right sign but over twice the size. No saddle's anisotropy was checked. A migration volume can depend on the supercell's size, mostly in oxides and Ge. In r²SCAN a larger supercell changed 13 of 77 migration volumes by over 10% and 0.5 Å³, with a median of 19% among those. Ten of them were among the 32 in oxides, and two among the five in Ge.", "definitions": "Strain and stress are positive in tension. The conventional cell's a lies along x and its b in the plane of x and y, and tensors are listed as xx, yy, zz, yz, xz and xy. The elastic dipole is minus the formation energy's slope in the strain, with the atoms' chemical potentials fixed. The relaxation volume is that energy's slope in the pressure, where 1 Å³ is 6.24 meV/GPa. It's the crystal's change of volume at a fixed number of sites. An atom's listed neighbours are only its nearest, and may leave out bonds that are over about a tenth longer. A charged defect's values depend on where its electrons go, and have the Fermi level tied to the valence band's top unless they name the conduction band. Where a strain splits either edge, dipoles and slopes take its mean. The barrier is the saddle's energy over the lowest form's, which needn't lie beside it, and leaves out the defect's formation. The migration dipole is the saddle's less the mean over the lowest form's orientations, and a positive migration volume means that pressure raises the barrier. Under biaxial strain the crystal is a film on the named plane with a free face, and under uniaxial stress a bar along the named direction with free sides, both by linear elasticity. Slopes are for the printed orientation under each equivalent plane or direction. The series takes at each sign the one that lowers the energy most, as if the defect could turn, and does so for the form and the saddle separately, so it gives the easiest copy of this hop, which needn't be enough for long-range travel. The barrier's slopes hold only while a strain splits the lowest form's orientations by less than kT.", "notes": ["Another form lay within 0.15 eV of the lowest, and could fall below it under strain.", "This charge needn't be the stable one at a given Fermi level."], "host_crystal": {"space_group": "Ia-3", "a_b_c_Å": {"r²SCAN": [9.834, 9.834, 9.834], "HSE06": [9.825, 9.825, 9.825], "PBEsol": [9.788, 9.788, 9.788]}, "volume_per_atom_Å3": {"r²SCAN": 11.89, "HSE06": 11.85, "PBEsol": 11.72}, "bulk_modulus_GPa": {"r²SCAN": 182, "HSE06": 182, "PBEsol": 179}, "elastic_constants_in_r²SCAN_GPa": {"C11": 288, "C12": 129, "C44": 93}, "band_gap_eV": {"r²SCAN": 4.44, "HSE06": 5.71, "PBEsol": 3.86}, "gap_under_pressure_meV_per_GPa": {"r²SCAN": 8.3, "HSE06": 8.1, "PBEsol": 6.1}}, "lowest_form": {"charge": 3, "net_spin_μB": 0, "structure_in_r²SCAN": {"point_group_within_0.1_Å": "3", "in_words": "One In has 3 O at 2.04 Å and 1 Sc at 2.73 Å, and lies 0.72 Å from a site of Sc, which in the perfect crystal has 6 neighbours at a mean 2.12 Å. One Sc lies between the sites, with 6 O at 2.03 to 2.18 Å, 3 Sc at 2.68 Å and 1 In at 2.73 Å.", "nearest_atoms_Å": ["Sc -0.79 -0.79 0.79", "In 0.79 0.79 -0.79", "O 1.23 -0.90 0.96", "O -0.90 -0.96 -1.23", "O -0.96 1.23 0.90", "O 1.87 -0.64 -1.75", "O -0.64 1.75 -1.87", "O 1.75 1.87 0.64", "O -0.61 -0.94 2.96", "O -0.94 -2.96 0.61", "O -2.96 -0.61 0.94", "Sc -2.25 0.51 2.62", "Sc 0.51 -2.62 2.25", "Sc -2.62 -2.25 -0.51"]}, "Bader_charges_and_volumes_in_r²SCAN": "In +1.85 e and 12.4 Å³; Sc +1.98 e and 7.9 Å³; the perfect host's O -1.40 e and 14.1 Å³; the perfect host's Sc +2.10 e and 8.6 Å³", "elastic_dipole_eV": {"r²SCAN": [17.2, 17.2, 17.2, -1.0, -1.0, 1.0], "HSE06": [17.2, 17.2, 17.2, -1.1, -1.1, 1.1], "PBEsol": [17.0, 17.0, 17.0, -0.9, -0.9, 0.9]}, "relaxation_volume_Å3": {"r²SCAN": 15.1, "HSE06": 15.1, "PBEsol": 15.2}, "relaxation_volume_with_the_Fermi_level_at_the_conduction_band_Å3": {"r²SCAN": 19.1, "HSE06": 19.0, "PBEsol": 18.1}}, "saddle": {"charge": 3, "net_spin_μB": 0, "structure_in_r²SCAN": {"point_group_within_0.1_Å": "1", "in_words": "One In lies between the sites, with 3 O at 1.96 to 2.02 Å and 1 Sc at 2.79 Å. One Sc lies between the sites, with 5 O at 1.97 to 2.17 Å, 1 O at 2.38 Å, 4 Sc at 2.71 to 2.82 Å and 1 In at 2.79 Å. A site of Sc, which in the perfect crystal has 6 neighbours at a mean 2.12 Å, is empty, with 6 O at 2.18 to 2.26 Å from its middle. The host's other largest moves are Sc by 0.32 Å.", "nearest_atoms_Å": ["Sc -0.24 1.51 0.22", "In 0.43 -1.13 -0.39", "O 0.87 -2.02 1.31", "O -1.23 -1.99 -1.01", "O -1.58 0.88 -1.09", "O -1.08 3.01 1.22", "O 1.25 0.78 1.32", "O 1.16 0.46 -1.39", "O 0.71 2.96 -0.85", "O -1.51 0.50 1.66", "Sc -2.93 1.69 0.54", "Sc -0.26 1.66 2.93", "Sc -0.20 1.74 -2.58", "Sc 2.53 1.74 -0.20"]}, "Bader_charges_and_volumes_in_r²SCAN": "In +1.80 e and 13.5 Å³; Sc +1.91 e and 7.9 Å³", "elastic_dipole_eV": {"r²SCAN": [27.2, 24.4, 25.7, -1.9, 1.8, -0.1], "HSE06": [27.4, 24.1, 25.9, -1.5, 1.9, -0.1], "PBEsol": [26.9, 24.3, 25.3, -1.9, 1.6, 0.0]}, "relaxation_volume_Å3": {"r²SCAN": 22.6, "HSE06": 22.7, "PBEsol": 22.8}, "relaxation_volume_with_the_Fermi_level_at_the_conduction_band_Å3": {"r²SCAN": 26.6, "HSE06": 26.6, "PBEsol": 25.7}}, "hop": {"largest_moves_between_its_ends": "In by (-1.2, 1.2, 1.2) Å and Sc by (0.2, 1.9, -0.2) Å", "barrier_eV": {"r²SCAN": 1.42, "HSE06": 1.39, "PBEsol": 1.31}, "migration_dipole_eV": {"r²SCAN": [10.0, 7.2, 8.5, -1.9, 1.8, -0.1], "HSE06": [10.2, 7.0, 8.7, -1.5, 1.9, -0.1], "PBEsol": [9.9, 7.3, 8.3, -1.9, 1.6, 0.0]}, "migration_volume_Å3": {"r²SCAN": 7.5, "HSE06": 7.6, "PBEsol": 7.6}, "slopes_of_the_barrier": {"meV_per_%_of_biaxial_strain": {"(0 0 1)": {"r²SCAN": -95, "HSE06": -96, "PBEsol": -95}, "(0 1 0)": {"r²SCAN": -120, "HSE06": -128, "PBEsol": -115}, "(1 0 0)": {"r²SCAN": -67, "HSE06": -67, "PBEsol": -65}}, "meV_per_%_of_strain_under_uniaxial_stress": {"[1 1 0]": {"r²SCAN": -36, "HSE06": -35, "PBEsol": -36}, "[1 -1 0]": {"r²SCAN": -37, "HSE06": -38, "PBEsol": -36}, "[1 0 -1]": {"r²SCAN": -24, "HSE06": -25, "PBEsol": -23}, "[1 0 1]": {"r²SCAN": -68, "HSE06": -72, "PBEsol": -64}, "[0 1 -1]": {"r²SCAN": -49, "HSE06": -44, "PBEsol": -49}, "[0 1 1]": {"r²SCAN": -2, "HSE06": -7, "PBEsol": -1}}}, "classical_rates_with_an_assumed_prefactor_of_1e13_per_s": {"at_400_°C": {"log10_of_hops_per_s": {"r²SCAN": 2.3, "HSE06": 2.6, "PBEsol": 3.2}, "factor_at_1_GPa_of_pressure": {"r²SCAN": 0.45, "HSE06": 0.44, "PBEsol": 0.44}, "range_of_the_methods_in_decades": 0.9}}}, "agreement_of_the_methods": "Each of the defect's volumes and slopes has 3 methods. Of the 13 that aren't close to zero, they agree on every sign, and their range is a median 3% of the largest size.", "series_in_r²SCAN": {"hydrostatic_pressure": {"volume_change_%": [-1.5, 0.0, 1.5], "pressure_GPa": [2.83, 0.0, -2.64], "lowest_form": {"mean_distance_from_In_to_its_3_nearest_O_Å": [2.029, 2.036, 2.043]}, "saddle": {"mean_distance_from_In_to_its_3_nearest_O_Å": [1.977, 1.983, 1.989]}, "barrier_eV": [1.555, 1.425, 1.299]}, "biaxial_strain_on_(0 0 1)_unless_another_is_named": {"strain_%": [-2.0, -1.0, 0.0, 1.0, 2.0], "stress_GPa": [-6.42, -3.11, 0.0, 2.92, 5.64], "volume_change_per_unit_strain": 1.1, "lowest_form": {"mean_distance_from_In_to_its_3_nearest_O_Å": [2.024, 2.03, 2.036, 2.041, 2.046]}, "saddle": {"plane": ["(1 0 0)", "(1 0 0)", null, "(0 1 0)", "(0 1 0)"], "mean_distance_from_In_to_its_3_nearest_O_Å": [1.973, 1.977, 1.983, 1.984, 1.987]}, "barrier_eV": [1.557, 1.49, 1.425, 1.3, 1.165]}, "uniaxial_stress_along_[1 1 0]_unless_another_is_named": {"strain_%": [-1.0, 0.0, 1.0], "stress_GPa": [-2.34, 0.0, 2.25], "volume_change_per_unit_strain": 0.42, "lowest_form": {"direction": ["[1 -1 0]", null, "[1 1 0]"], "mean_distance_from_In_to_its_3_nearest_O_Å": [2.033, 2.036, 2.038]}, "saddle": {"direction": ["[0 1 1]", null, "[1 0 1]"], "mean_distance_from_In_to_its_3_nearest_O_Å": [1.985, 1.983, 1.983]}, "barrier_eV": [1.438, 1.425, 1.36]}}, "run_times": ["r²SCAN relaxation and search for lower states of the perfect supercell, in the DFT code (160 atoms): 311 s on 8 vCPUs (AMD EPYC).", "r²SCAN relaxation and search for lower states, in the DFT code (161 atoms): 365 s on 8 vCPUs (AMD EPYC 9755).", "r²SCAN relaxations and searches for lower states under strain of the perfect supercell, in the DFT code, 8 runs (160 atoms): 551 to 1,122 s each on 8 vCPUs (AMD EPYC).", "r²SCAN relaxations and searches for lower states under strain, in the DFT code (161 atoms): 2,931 s on 8 vCPUs (AMD EPYC 9755).", "r²SCAN saddle search and search for lower states, in the DFT code (161 atoms): 1,200 s on 8 vCPUs (AMD EPYC 9755).", "r²SCAN saddle searches and searches for lower states under strain, in the DFT code (161 atoms): 3,787 s on 8 vCPUs (Intel Xeon 6975P-C).", "HSE06 relaxation and search for lower states of the perfect supercell, in the DFT code (160 atoms): 33 s on one H200.", "HSE06 relaxation and search for lower states, in the DFT code (161 atoms): 35 s on one H100.", "HSE06 saddle search and search for lower states, in the DFT code (161 atoms): 37 s on one H100.", "PBEsol relaxation and search for lower states of the perfect supercell, in the DFT code (160 atoms): 114 s on 8 vCPUs (AMD EPYC).", "PBEsol relaxation and search for lower states, in the DFT code (161 atoms): 169 s on 8 vCPUs (AMD EPYC 9755).", "PBEsol saddle search and search for lower states, in the DFT code (161 atoms): 189 s on 8 vCPUs (AMD EPYC 9755)."]}